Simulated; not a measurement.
{"formula": "MnH10C8O12", "space_group": "P-1", "property": "electronic permittivity and Born charges", "method": {"name": "HSE06 perturbation theory, with the ions held, on the structure from r²SCAN+U+rVV10 (U = 1.7 eV on Mn), in its magnetic order", "program": "dft", "known_error": "In our tests of HSE06 on 15 magnetic insulators, beside four in which it gave no value or didn't finish, the electronic permittivity was typically 6% from the measured one, and no crystal's mean error was much over 10%, except in two compounds of Eu, whose values were 20 and 51% too high, but no tested crystal was molecular or hydrogen-bonded or was made of layers or chains."}, "notes": ["The indices and the reflectance, at normal incidence, hold well below the gap and above the vibrations, and the polarisability is by Clausius and Mossotti's relation. A single permittivity is a mean over directions, and the single index and the reflectance follow from the mean electronic permittivity. The principal indices are listed lowest first, and the birefringence is their spread.", "Tensors have x along a and y in the plane of a and b, and a Born tensor is that of the atom at its site's listed position, with a row for each direction of the field. An element's sites are numbered in the structure's order.", "The remaining notes are on the crystal's structure and ground state.", "In our tests on oxides of divalent Mn or Ni, the gap in r²SCAN with a U was mostly too narrow, by up to 1.8 eV.", "r²SCAN+U+rVV10 can choose the wrong magnetic order, or give one to a crystal that really has none."], "caution": "Some of these results are doubtful; see the notes after them.", "structure": {"cell": {"a": 5.072, "b": 7.317, "c": 8.834, "alpha": 65.34, "beta": 76.58, "gamma": 75.24}, "sites": [["Mn", "1a", 0, 0, 0], ["H", "1b", 0, 0, 0.5], ["H", "1g", 0, 0.5, 0.5], ["H", "2i", 0.088, 0.3886, 0.8602], ["H", "2i", 0.1834, 0.2996, 0.0369], ["H", "2i", 0.2402, 0.823, 0.2842], ["H", "2i", 0.4692, 0.7747, 0.1441], ["C", "2i", 0.3285, 0.3148, 0.2833], ["C", "2i", 0.3692, 0.3325, 0.4359], ["C", "2i", 0.3654, 0.7984, 0.5661], ["C", "2i", 0.4, 0.822, 0.7159], ["O", "2i", 0.1421, 0.3764, 0.1953], ["O", "2i", 0.1934, 0.2664, 0.9373], ["O", "2i", 0.1828, 0.8744, 0.4678], ["O", "2i", 0.2276, 0.4157, 0.5356], ["O", "2i", 0.2698, 0.9246, 0.7995], ["O", "2i", 0.2689, 0.7992, 0.1801]], "relaxed_in": "r²SCAN+U+rVV10 (U = 1.7 eV on Mn)", "starting_structure": "a measured one from the Crystallography Open Database"}, "values": {"electronic_permittivity": 2.85, "refractive_index": 1.69, "principal_refractive_indices": [1.436, 1.759, 1.842], "birefringence": 0.406, "reflectance_below_the_gap": 0.065, "electronic_polarisability_Å3_per_formula_unit": 26.0, "electronic_permittivity_tensor": [[2.94, -0.5, 0.29], [-0.5, 2.82, 0.38], [0.29, 0.38, 2.78]], "born_charges_e": [{"site": "Mn", "mean": 2.68, "tensor": [[2.35, -0.2, -0.03], [-0.31, 2.71, 0.73], [-0.17, 0.37, 2.98]]}, {"site": "H1", "mean": 1.21, "tensor": [[1.86, -2.03, -0.56], [-1.05, 1.72, 0.19], [0.33, -0.63, 0.04]]}, {"site": "H2", "mean": 1.31, "tensor": [[2.4, -1.01, 0.33], [-2.16, 1.44, -0.5], [-0.77, 0.36, 0.09]]}, {"site": "H3", "mean": 0.72, "tensor": [[0.73, -0.48, 0.26], [-0.31, 0.78, -0.26], [0.3, -0.42, 0.65]]}, {"site": "H4", "mean": 0.75, "tensor": [[0.48, 0.38, 0.54], [0.12, 0.53, 0.44], [0.24, 0.57, 1.24]]}, {"site": "H5", "mean": 0.62, "tensor": [[0.32, 0.16, 0.2], [0.01, 0.59, 0.23], [0.01, 0.44, 0.95]]}, {"site": "H6", "mean": 0.64, "tensor": [[0.93, -0.29, -0.33], [-0.26, 0.51, 0.15], [-0.33, 0.13, 0.49]]}, {"site": "C1", "mean": 1.11, "tensor": [[2.47, -0.07, 1.85], [-0.28, -0.26, -0.79], [1.74, -0.63, 1.11]]}, {"site": "C2", "mean": 0.99, "tensor": [[-0.18, -0.9, -1.44], [-0.65, 2.34, 1.79], [-1.06, 1.45, 0.82]]}, {"site": "C3", "mean": 0.88, "tensor": [[2.3, -0.11, 1.86], [-0.3, -0.46, -1.14], [1.67, -0.93, 0.79]]}, {"site": "C4", "mean": 1.01, "tensor": [[-0.16, -0.65, -1.0], [-0.38, 2.18, 1.58], [-0.81, 1.57, 1.02]]}, {"site": "O1", "mean": -1.65, "tensor": [[-2.36, 0.27, -1.41], [0.46, -0.87, 0.17], [-1.36, 0.11, -1.72]]}, {"site": "O2", "mean": -1.35, "tensor": [[-1.39, -0.03, -0.27], [0.05, -1.19, -0.11], [-0.07, -0.08, -1.48]]}, {"site": "O3", "mean": -1.8, "tensor": [[-2.78, 1.21, -1.04], [0.85, -1.29, 0.18], [-1.25, 0.38, -1.34]]}, {"site": "O4", "mean": -1.73, "tensor": [[-1.65, 1.18, 0.47], [1.55, -2.47, -0.98], [0.72, -1.16, -1.08]]}, {"site": "O5", "mean": -1.57, "tensor": [[-0.84, 0.72, 0.56], [0.62, -2.21, -1.36], [0.49, -1.31, -1.67]]}, {"site": "O6", "mean": -1.2, "tensor": [[-1.17, 0.23, -0.12], [0.26, -1.1, -0.11], [0.03, -0.14, -1.34]]}]}, "ground_state": {"method": "r²SCAN+U+rVV10", "program": "dft", "energy_above_hull_meV_per_atom": 197, "magnetic_order": "ferromagnetic", "kind_of_order_is_decided_in_this_method": false}, "notes_on_the_results": {"notes": ["Light that passes straight through the layers has indices of 1.750 and 1.841, which differ by 0.091.", "The structure's stability wasn't tested in HSE06. In r²SCAN+U+rVV10 a vibration at Γ is imaginary, at 737i cm⁻¹.", "The remaining notes are on the crystal's structure and ground state.", "Its volume ends 6% smaller than in the measured structure from which it began. The calculation leaves out thermal and zero-point expansion.", "The magnetic order is undecided, since the lowest states are too close to rank with confidence.", "The gap depends on the order: in r²SCAN+U+rVV10 and on the same k-points, another state, with opposed spins and no net moment, has a gap that is 0.07 eV wider."]}, "run_times": {"this_property": ["HSE06 single point (31 atoms, 18 k-points, spin-polarised): 16 s on 16 vCPUs (AMD EPYC).", "HSE06 DFPT permittivity and Born charges with their ground state (31 atoms, 18 k-points, further k-points of its own for the field's response, spin-polarised): 3.8 min on 32 vCPUs (AMD EPYC).", "Together these used 2.1 vCPU-hours."]}}